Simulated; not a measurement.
{"formula": "RbIn3Br6", "space_group": "P2_1/c", "property": "Bader charges", "method": {"name": "r²SCAN+rVV10, with Bader's analysis of the density", "program": "our DFT code", "known_error": "In our tests on over 100 crystals, our DFT code's and VASP's mean charges of an element differed by 0.01 e in the median, and by about 0.3 e at most, in perchlorates, where our DFT code's match a calculation with all the electrons."}, "notes": ["Sites are numbered by element in the order of the structure's list, and are given only where an element's atoms differ by 0.05 e or more.", "A Bader charge is not an oxidation state: in a salt it's usually smaller, and in an alloy it also counts how the atoms share the space.", "Our own script averages the atoms' charges, and gives any maximum of the density on a bond between two like atoms of a non-metal or metalloid to those atoms.", "The remaining notes are on the crystal's structure and ground state.", "The gap of a halide in r²SCAN+rVV10 is typically 25 to 35% too narrow, by our tests."], "structure": {"cell": {"a": 7.177, "b": 8.88, "c": 12.249, "beta": 119.17}, "sites": [["Rb", "2a", 0, 0, 0], ["In", "2d", 0.5, 0, 0.5], ["In", "4e", 0.1926, 0.0771, 0.7353], ["Br", "4e", 0.1507, 0.1515, 0.4704], ["Br", "4e", 0.2674, 0.7504, 0.9035], ["Br", "4e", 0.4259, 0.0918, 0.2734]], "relaxed_in": "r²SCAN+rVV10", "starting_structure": "a calculated one from the Alexandria database"}, "values": {"mean_charges_e": {"Rb": 0.85, "In": 1.0, "Br": -0.64}, "charges_of_unlike_sites_e": {"In1": 1.54, "In2": 0.73}, "mean_basin_volumes_Å3": {"Rb": 29.1, "In": 26.4, "Br": 38.1}}, "ground_state": {"method": "r²SCAN+rVV10", "program": "our DFT code", "energy_above_hull_meV_per_atom": 40, "magnetic_order": "none"}, "run_times": {"this_property": ["Our DFT code, r²SCAN+rVV10 single point with Bader charges (20 atoms, 72 k-points): 27 s on 16 vCPUs (Intel Xeon)."]}}